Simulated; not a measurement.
{"formula": "Fe3Pd3Pt2", "space_group": "Pmmm", "property": "magnetocrystalline anisotropy and orbital moments", "method": {"name": "r²SCAN with spin–orbit coupling, in the projected form, by second variation, summed by tetrahedra", "program": "dft", "known_error": "On 20 ferromagnetic metals in our tests, given their measured structures and orders, it had the measured easy direction for 16 and the anisotropy constant within a factor of two for 10, but another order can reverse its sign. r²SCAN has no unique form for spins that can tilt. On 60 random magnets with small cells, in the DFT code but with smearing, older PAW data and coarser k-meshes, the spin–orbit part in its multicollinear form, which we trust less, differed from the projected form's by a median of 21%, and had the other sign for 6. In the projected form, second variation came within 10% of self-consistent runs for 56 of the 58 of those that had both."}, "notes": ["The anisotropy field is 2K/M, the magnetic hardness is √(K/μ₀M²), and the bound on the energy product is for a coercivity as large as that field.", "With so heavy an element, second variation can be a third off a self-consistent result.", "The anisotropy is for 0 K, and includes the dipolar energy. We haven't tested the orbital moments against measurements.", "An element's sites are numbered as they come in the structure.", "The remaining notes are on the crystal's structure and ground state.", "r²SCAN puts the magnetic metals Cr, Fe and Co too low in energy beside many of their compounds, so one that has been made can seem unstable, most of all where that element is among its competing phases.", "r²SCAN can give a metal moments that are too large, or that the real one lacks, and can choose the wrong order."], "structure": {"cell": {"a": 3.846, "b": 3.889, "c": 7.572}, "sites": [["Fe", "1a", 0, 0, 0], ["Fe", "1c", 0, 0, 0.5], ["Fe", "1f", 0.5, 0.5, 0], ["Pd", "1h", 0.5, 0.5, 0.5], ["Pd", "2r", 0, 0.5, 0.2423], ["Pt", "2s", 0.5, 0, 0.2412]], "relaxed_in": "r²SCAN", "starting_structure": "a calculated one from the Alexandria database"}, "values": {"anisotropy_constant_MJ_per_m3": 1.33, "anisotropy_energy_meV_per_magnetic_atom": 0.31, "easy_axis": "c", "hard_axis": "a", "direction_is_clear_of_the_k_point_error": true, "anisotropy_field_T": 2.8, "magnetic_hardness_parameter": 1.07, "bound_on_the_energy_product_kJ_per_m3": 289, "spin_magnetisation_T": 1.21, "orbital_moments_μB": {"spins along c": {"Fe1": 0.072, "Fe2": 0.079, "Fe3": 0.062, "Pd1": 0.035, "Pd2": 0.005, "Pt": 0.119}, "spins along b": {"Fe1": 0.068, "Fe2": 0.081, "Fe3": 0.052, "Pd1": 0.027, "Pd2": 0.028, "Pt": 0.103}}}, "ground_state": {"method": "r²SCAN", "program": "dft", "energy_above_hull_meV_per_atom": 16, "magnetic_order": "ferromagnetic"}, "notes_on_the_results": {"notes": ["Spin–orbit coupling is added to the collinear state by second variation. In r²SCAN the spin moments within atomic spheres are Fe1 3.32, Fe2 3.53, Fe3 3.31, Pd1 0.34, Pd2 0.38, Pt 0.43 μB. The magnetic atoms are taken to be those of Fe1, Fe2 and Fe3.", "The easiest direction is c. Spins along b cost 0.313 meV per magnetic atom more, and along a, the hardest, 1.041. The barrier between the first two is K = 1.33 MJ/m³, to within about 0.09 from the k-points and how they are summed.", "In meV per magnetic atom, the energy along b less that along c is made of +0.351 from spin–orbit coupling in second variation with smearing, +0.000 from removing the smearing and −0.038 from the dipolar fields between the atoms (without a sample's shape). Half the change in each element's spin–orbit energy is Fe −0.187, Pd −0.078, Pt +0.556. That splits what two elements cause together equally between them, and would add up to the first part if second order were exact.", "Orbital moments are means over a site's atoms, projected on orthogonalised (Löwdin) atomic orbitals, in second variation, and positive where parallel to the atom's spin.", "The dipolar part is summed over the spin density of the run without spin–orbit coupling. It leaves out each atom's field on itself, taking an atom to be all the points that lie nearest to it. With touching spheres as the atoms, it would be −0.037 meV per magnetic atom, in place of −0.038.", "In its projected form, r²SCAN sees the spin density only along the direction that is being tested, so a tilt of the spins away from that direction has no exchange field.", "The finest k-mesh has 13,230 points. The directions' energies are summed on it by tetrahedra, which have no smearing but converge more slowly with the k-mesh. The density, the spin and orbital moments and the elements' shares have a Gaussian smearing of 0.1 eV. The PAW data and the cutoff, of 627 eV, are the defaults of the DFT code."]}, "run_times": {"this_property": ["r²SCAN single point (8 atoms, 490 k-points, spin-polarised): 50 s on 8 vCPUs (Intel Xeon).", "NumPy and SciPy, dipolar sum over the spin density: 4 s on 8 vCPUs (Intel Xeon).", "r²SCAN single point with force-theorem magnetic anisotropy, continued from the converged state, 2 runs (8 atoms, 490 k-points, spin-polarised): 6.7 min (3,920-point k-mesh for the non-self-consistent bands) and 11 min (13,230-point k-mesh for the non-self-consistent bands) on 8 vCPUs (Intel Xeon).", "Together these used 2.5 vCPU-hours."]}}